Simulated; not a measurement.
{"formula": "Rb2Li2ZrSe4", "space_group": "C2/m", "property": "effective masses", "method": {"name": "r²SCAN+rVV10 without spin–orbit coupling or phonons, as the bare bands' conductivity masses, averaged over each edge's carriers at 300 K", "program": "The DFT code and BoltzTraP2 26.3.1", "known_error": "In our tests against HSE06 with spin–orbit coupling, r²SCAN's mean masses were 8% off for the electrons of 12 semiconductors and 13% off for the holes of nine, which were mostly too light."}, "notes": ["A carrier's mass is the harmonic mean over directions.", "The distance to the next band is the least at one k-point, among the states within 0.1 eV of the edge.", "Values are capped at 50 mₑ. A heavier mass is only rough, and the interpolation's noise can make it far too light.", "The remaining notes are on the crystal's structure and ground state.", "The gap in r²SCAN+rVV10 is typically 20 to 30% too narrow, by our tests."], "structure": {"cell": {"a": 15.093, "b": 4.073, "c": 7.863, "beta": 109.34}, "sites": [["Rb", "4i", 0.1373, 0, 0.5618], ["Li", "4i", 0.3198, 0, 0.0169], ["Zr", "2a", 0, 0, 0], ["Se", "4i", 0.1883, 0, 0.1658], ["Se", "4i", 0.4853, 0, 0.2248]], "relaxed_in": "r²SCAN+rVV10", "starting_structure": "a calculated one from the Alexandria database"}, "values": {"electron_mass_mₑ": 0.58, "electron_masses_by_direction_mₑ": {"along b": 0.25, "along c": 0.79, "normal to the bc plane": "over 50"}, "electron_density_of_states_mass_mₑ": 1.4, "effective_density_of_conduction_states_at_300_K_per_cm3": 4.3e+19, "conduction_bottom_at": "Γ", "distance_to_the_next_conduction_band_eV": 1.14, "hole_mass_mₑ": 0.75, "hole_masses_by_direction_mₑ": {"along b": 0.32, "at 2° from a": 1.3, "at 2° from the normal to the ab plane": 38}, "hole_density_of_states_mass_mₑ": 1.8, "effective_density_of_valence_states_at_300_K_per_cm3": 6.1e+19, "valence_top_at": "Γ", "distance_to_the_next_valence_band_eV": 0.04}, "ground_state": {"method": "r²SCAN+rVV10", "program": "dft", "energy_above_hull_meV_per_atom": 0, "magnetic_order": "none"}, "notes_on_the_results": {"notes": ["Electrons, whose edge lies at Γ: 0.25 mₑ along b, 0.79 along c and 76 normal to the bc plane, with a harmonic mean of 0.58. Their density-of-states mass, with all bands and valleys, is 1.44 mₑ. At the edge's own wavevector, the next band lies 1.25 eV higher. Among the states within 0.1 eV of the edge, that vertical distance falls to about 1.14 eV."]}, "run_times": {"this_property": ["r²SCAN+rVV10 single point with band energies, 5 runs (9 atoms, 48 k-points): from 9 s (bands at 72 k-points) to 15 s (bands at 320 k-points) on 16 vCPUs (Intel Xeon), summing to 54 s.", "r²SCAN+rVV10 single point with band energies (9 atoms, 48 k-points, bands at 1 k-point): 6 s on 4 vCPUs (Intel Xeon).", "BoltzTraP2, band interpolation and Boltzmann transport (9 atoms, 4 bands, 499 irreducible k-points): 7 s on 4 vCPUs (AMD EPYC).", "Together these used 15 vCPU-minutes."]}}